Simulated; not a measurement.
{"formula": "CsAgZnSe2", "space_group": "Cmme", "property": "band gap", "method": {"name": "HSE06, without phonons or spin–orbit coupling, but for the values that name the coupling", "program": "dft", "known_error": "In our tests on 80 compounds of Cu or Ag, HSE06 missed the measured gap by 0.35 eV on average, and was usually too narrow."}, "notes": ["Coordinates of k are in the reciprocal axes of the conventional cell."], "values": {"band_gap_eV": 2.84, "gap_type": "indirect", "valence_top_at": "zone-boundary point k = (0, 0, 0.5)", "conduction_bottom_at": "Γ", "least_direct_gap_eV": 2.88, "least_direct_gap_at": "Γ", "band_gap_with_spin_orbit_eV": 2.81}, "structure": {"cell": {"a": 6.111, "b": 14.027, "c": 6.602}, "sites": [["Cs", "4g", 0, 0.25, 0.2321], ["Ag", "4c", 0, 0, 0], ["Zn", "4b", 0.25, 0, 0.5], ["Se", "8m", 0, 0.1047, 0.698]], "relaxed_in": "r²SCAN+rVV10", "starting_structure": "a calculated one, made by putting other elements into a structure from the Materials Project or the Crystallography Open Database and relaxing it with the learned potential PET-OMat"}, "ground_state": {"method": "r²SCAN+rVV10", "program": "dft", "energy_above_hull_meV_per_atom": 11, "band_gap_eV": 2.32, "magnetic_order": "none"}, "notes_on_the_results": {"notes": ["The gap with spin–orbit coupling is HSE06's, less the 0.03 eV that the coupling takes from the gap in r²SCAN on this structure."]}, "run_times": {"this_property": ["HSE06 single point with band energies (10 atoms, 36 k-points, bands at 2 k-points): 20 s on 16 vCPUs (Intel Xeon).", "r²SCAN single point, 2 runs (10 atoms): 8 s (36 k-points) and 30 s (144 k-points) on 4 vCPUs (Intel Xeon).", "r²SCAN single point with band energies, 2 runs (10 atoms, 36 k-points): 14 s (bands at 15 k-points) and 36 s (bands at 64 k-points) on 4 vCPUs (Intel Xeon).", "r²SCAN+SOC single point with band energies (10 atoms, 36 k-points, with a search for the band edges over many further k-points): 9 s on 16 vCPUs (AMD EPYC).", "Together these used 14 vCPU-minutes.", "Of these, the runs added for a study of the band edges with spin–orbit coupling (methods run: r²SCAN, r²SCAN+SOC) used 8.3 vCPU-minutes.", "A calculation may also rest on runs that weren't added for it."]}}